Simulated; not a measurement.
{"fragment": "CO", "formula": "CO", "covered_by": "Al*, 12 in the cell, or 13.2 a nm²", "face": "CoAl(110)", "about": "Part of a network of reactions for the thermal atomic layer deposition of CoAl on itself. The slab was cut from the crystal at rev-vdW-DF2's lattice (a = 2.839 Å), and is 6.2 Å thick, with its lowest 50% of atoms held and Al and Co outermost. It's the face that NiAl and RhAl have lowest in rev-vdW-DF2, and its surface energy is 5% above that of CoAl's own lowest, (210), at the middle of the film's range of chemical potentials. In rev-vdW-DF2's tests of this slab with Cl, CO and an adatom, a finer k-mesh than the energies' moved an energy of adsorption by up to 0.02 eV (0.8%), a wider cell (where the site was the same) by 0.006 eV (0.3%), and more held layers by 0.04 eV (1.9%), where the percentages are of those energies' mean size. The clean slab has no moment in rev-vdW-DF2, but r²SCAN+rVV10 has a magnetic state that is 41 meV an atom lower, which isn't used.", "method": "Plane-wave PAW DFT in our DFT code. rev-vdW-DF2 made the structures and vibrations, from starts that learned potentials proposed, and r²SCAN+rVV10, optB88-vdW and RPBE are single points on those structures. optB88-vdW is close kin to rev-vdW-DF2, so their agreement shows little. RPBE has no dispersion, so it binds large fragments too weakly, to the slab and to each other. A star marks what is adsorbed. Energies are electronic, with no zero-point energy unless they say so. PET-MAD ran with D3 dispersion. The slab is Al32Co32, with its lowest 32 atoms held, in a cell of 0.91 nm² by 22.5 Å, with a dipole correction. Its k-mesh is 2×2 shifted for structures and 3×3 shifted for energies, which are extrapolated from a Gaussian smearing of 0.2 eV. Each energy had a search for lower electronic states. rev-vdW-DF2's also tested for a magnet, and the other methods have spin only where it found one. In a bond or a structure the slab's atoms are marked (s) and the layer's (l), and z is from the slab's highest atom under the layer alone. Atoms count as bonded within 1.22 times the sum of their covalent radii plus 0.1 Å, and hollows of different stacking aren't told apart. Wavenumbers are with the slab held still, so by the reduced mass the stretch of a bond to one of its atoms is too low, by up to about half where that atom is much the lighter. The layer is held still too, so the stretch of a heavy atom's bond to one of its light atoms can be several times too low. The layer serves as the surface. Its atoms stay near their places in the lowest arrangement found in which all touch the slab, and none of the slab's moves by over about 1.8 Å. Each energy is taken against that layer alone. Whatever the equation names is added to the whole layer. Whether such a layer would form, or last at a process's temperature, isn't tested here.", "the_layer_alone_in_rev-vdW-DF2": {"copies_by_their_bonds": {"Al to 2 Al and 2 Co": 4, "Al to 1 Al and 2 Co": 4, "Al to 2 Al and 1 Co": 2, "Al to 2 Al": 2}, "contacts_of_bonding_length_between_copies": {"Al–Al": 30}}, "known_errors": ["Against 9 binding energies of H, O and small molecules on Ru, Rh and Ir, derived from measurements, the mean absolute error was 0.33 eV (29% of the mean size) in rev-vdW-DF2, 0.49 (43%) in r²SCAN+rVV10, 0.33 (29%) in optB88-vdW and 0.29 (25%) in RPBE. In rev-vdW-DF2, all of them were too strong. RPBE's error is mostly that of NH₃ and two alkanes, which it binds too weakly or not at all. In rev-vdW-DF2, 7 differences between them of over 0.2 eV (0.61 on average) were 25% off, and 100% had the right sign. So rev-vdW-DF2 missed our pass mark (0.2 eV and 25%, with differences under 50% off and 85% right in sign). Trends between faces are barely tested. No measured case had a halogen, a precursor or a large ligand, or was on Mo or a compound.", "That check is of clean faces. Among spectators only two values were checked, water's binding among O on Ru and CO's barrier to burning among O on Rh (with 0.44 of a layer, against the measured 0.5), and the mean absolute error was 0.18 eV (20% of the mean size) in rev-vdW-DF2, 0.33 (37%) in r²SCAN+rVV10, 0.18 (21%) in optB88-vdW and 0.27 (30%) in RPBE. These are too few for a pass.", "A lower arrangement may exist. A fragment that is no step's reactant has seldom had such a start.", "Of 161 random states and tops on covered faces, a search twice as long from another seed found one lower by over 0.1 eV for 29 (18%), by 1.12 eV at most, and only a higher one for 25. It found one for 1 of the 2 that had none.", "In 14 random cases with no spin in the narrower cells, VASP's r²SCAN+rVV10 gave the saddles' heights over their two ends within 0.008 eV of this program's on average (1.0% of their mean size), and 0.04 eV at worst."], "search": "The learned potential PET-MAD relaxed 40 starts, and then 16 changes to the lowest. Another learned potential relaxed the lowest again, with more starts. DFT relaxed 2 of the proposed structures.", "reaction": "CO(g) → CO*", "its_energy_eV": {"covered": {"rev-vdW-DF2": -1.37, "r²SCAN+rVV10": -1.49, "optB88-vdW": -1.38, "RPBE": -0.65, "range": "0.84 eV, 69% of their mean size (0.12 eV without RPBE)", "signs": "agree"}, "clean": {"rev-vdW-DF2": -2.3, "r²SCAN+rVV10": -2.53, "optB88-vdW": -2.23, "RPBE": -1.9}}, "rise_from_the_clean_face_eV": {"rev-vdW-DF2": 0.93, "r²SCAN+rVV10": 1.04, "optB88-vdW": 0.84, "RPBE": 1.25, "range": "0.41 eV, 40% of their mean size (0.20 eV without RPBE)", "signs": "agree"}, "in_rev-vdW-DF2": {"bonded": "C to 2 Al; O to 2 Al", "bonded_on_the_clean_face": "C to 1 Co", "bonds_to_the_slab_Å": {"C1–Al(l)": [2.0, 2.0], "O2–Al(l)": [1.94, 1.94]}, "own_bonds_Å": {"C1–O2": 1.45}, "bader_charge_e": -2.46, "bader_charges_e": {"C1": -1.05, "O2": -1.41}, "work_function_eV": {"the_layer_alone": 4.51, "with_it": 4.48}, "wavenumbers_cm-1": "242 305 367 422 617 767", "structure_Å": "C1 0.00 0.00 2.45; O2 -0.82 -1.17 2.68; Al(l) 1.90 -0.35 1.94; Al(l) -0.96 1.67 1.94; Al(l) 0.18 -2.62 1.90; Al(l) -2.53 -0.70 1.90"}, "run_times": ["a search for a fragment's layers with the learned potential PET-MAD (84 atoms): 1,540 s on 16 vCPUs (AMD EPYC).", "anneals by molecular dynamics, and relaxations with a learned potential, and not DFT (76 atoms): 123 s on one shared H100.", "relaxations with a learned potential, and not DFT, 2 runs (76 to 78 atoms): 1 to 8 s each on one shared H100.", "rev-vdW-DF2 relaxation of a slab in our DFT code, 7 runs (76 to 78 atoms): 36 to 88 s each on 16 vCPUs (AMD EPYC, Intel Xeon).", "rev-vdW-DF2 single point on a slab in our DFT code, with a search for lower electronic states, 3 runs (76 to 78 atoms): 20 to 330 s each on 16 vCPUs (AMD EPYC).", "a search for a fragment's poses with the learned potential PET-MAD (78 atoms): 434 s on 16 vCPUs (Intel Xeon).", "r²SCAN+rVV10 single point on a slab in our DFT code, with a search for lower electronic states, 2 runs (76 to 78 atoms): 101 to 163 s each on 16 vCPUs (AMD EPYC, Intel Xeon).", "optB88-vdW single point on a slab in our DFT code, with a search for lower electronic states, 2 runs (76 to 78 atoms): 25 to 29 s each on 16 vCPUs (AMD EPYC).", "RPBE single point on a slab in our DFT code, with a search for lower electronic states, 2 runs (76 to 78 atoms): 22 to 25 s each on 16 vCPUs (AMD EPYC).", "rev-vdW-DF2 force constants of an adsorbate by finite differences in our DFT code (78 atoms): 303 s on 16 vCPUs (Intel Xeon)."]}